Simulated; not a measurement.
{"formula": "ZnWO4", "space_group": "P2/c", "property": "the electronic and static permittivities, Born charges and optical vibrations at Γ", "method": {"name": "the dielectric response, starting from the crystal as relaxed in HSE06", "program": "our DFT code", "run_in": "HSE06", "as_run": ["Our DFT code calculated the response to a field and the vibrations at Γ by perturbation theory in HSE06, for the relaxed crystal. The force constants come from a coarser k-mesh than usual, and are corrected by the change that r²SCAN shows between the two."], "by_quantity": ["birefringence: HSE06, of the electrons alone, at long wavelengths; in size", "refractive index: HSE06, of the electrons alone, at long wavelengths"], "in_general": "Perturbation theory gives the electronic permittivity and, except in most magnets, the Born charges. Where it can't take the ground state's functional, another stands in. Harmonic vibrations give the ions' part. Against measurements, r²SCAN's electronic permittivity was typically 5% off (HSE06's 2%), at worst 31% high or 66% low, and the top frequency 3%. Across 120 crystals, r²SCAN's static permittivity was typically 4% off below 20, and 21% above. Our DFT code gives the electrons' response and force constants. A repeat uses VASP. Our own scripts take slopes where runs give only forces or Berry phases, impose symmetry and sum rules, find the modes, and apply Gonze and Lee's formulas."}, "notes": ["Our DFT code calculated the response to a field and the vibrations at Γ by perturbation theory in HSE06, for the relaxed crystal. The force constants come from a coarser k-mesh than usual, and are corrected by the change that r²SCAN shows between the two."], "structure": {"cell": {"a": 4.697, "b": 5.751, "c": 4.908, "beta": 90.83}, "sites": [["Zn", "2e", 0, 0.1835, 0.25], ["W", "2f", 0.5, 0.6819, 0.25], ["O", "4g", 0.2456, 0.1272, 0.5979], ["O", "4g", 0.2858, 0.3947, 0.0621]], "relaxed_in": "HSE06", "starting_structure": "a measured one from the Crystallography Open Database"}, "values": {"electronic_permittivity": 4.44, "static_permittivity": 18.4, "refractive_index": 2.107, "birefringence": 0.142, "lowest_optical_vibration_at_Γ_in_cm⁻¹": 84, "highest_vibration_at_Γ_without_the_longitudinal_shift_in_cm⁻¹": 927, "highest_vibration_at_Γ_with_the_longitudinal_shift_in_cm⁻¹": 927}, "notes_on_the_results": {"notes": ["Electronic permittivity ε∞, with the ions held: 4.21 along b, and from 4.30 to 4.81 in the plane of a and c, with a mean of 4.44. Well below the gap and above the vibrations, the mean gives a refractive index of 2.107, and the birefringence is 0.142.", "Born charges in e, as means over directions: Zn +2.92 (principal values +2.64, +2.71 and +3.42), W +6.17 (principal values +5.22, +5.80 and +7.49), O1 −2.19 (principal values −4.17, −1.40 and −1.01), O2 −2.35 (principal values −3.82, −2.22 and −1.02).", "Static permittivity, with the ions free and the cell held: 15.0 along b, and from 18.2 to 21.9 in the plane of a and c, with a mean of 18.4. Of the 13.9 that the ions add to the mean, 3.53 comes from the vibration at 244 cm⁻¹ (kinetic energy 81% O and 14% W), 2.84 from that at 135 cm⁻¹ (51% Zn, 38% O and 10% W) and 2.00 from that at 142 cm⁻¹ (79% Zn and 15% W). The polar vibrations' mean frequency, weighted by what each adds and taken over inverse squares, is 191 cm⁻¹.", "Optical vibrations at Γ, without the longitudinal shift, run from 84 to 927 cm⁻¹, and number 33. The lowest one's kinetic energy is 75% W and 18% Zn, and the highest one's 96% O. With the field that a long polar wave brings, the polar vibrations reach 926 cm⁻¹ at most, so the highest frequency is still the 927 of one that isn't polar."]}, "run_times": {"this_calculation": ["Our DFT code, HSE06 DFPT Γ-point phonons with their ground state (12 atoms, 36 k-points): 23 min on 16 vCPUs (Intel Xeon).", "Our DFT code, r²SCAN DFPT Γ-point phonons with their ground state, 2 runs (12 atoms): 74 s (72 k-points) and 79 s (36 k-points) on 16 vCPUs.", "Our DFT code, HSE06 single point (12 atoms, 3×3×3 k-mesh): 18 s on 16 vCPUs (Intel Xeon).", "Our DFT code, HSE06 DFPT permittivity and Born charges with their ground state (12 atoms, 3×3×3 k-mesh, 4×4×4 k-mesh for the field's response in a reduced basis, 18-point k-mesh for the exact exchange in that response): 16 min on 16 vCPUs (Intel Xeon).", "Together these used 11 vCPU-hours."]}}